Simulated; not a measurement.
{"formula": "Cu2ZrF8", "space_group": "I222", "property": "surface energy and band edges", "of": {"face": "(0 1 3)", "termination": "F, with F at 0.17 Å and F at 0.52 Å beneath it as cut"}, "method": {"name": "r²SCAN on a slab, with HSE06 for the band edges that are marked so", "program": "dft", "known_error": "Magnets with a gap are untested, and on ten faces of other crystals ionisation energies were on average 0.8 eV too low in r²SCAN and 0.4 eV off in HSE06, and up to 1.7 and 1.1 too low."}, "notes": ["The slab was started in the crystal's magnetic order, and no other was tried at the face.", "The band edges are the crystal's own, and leave out the face's states in the gap.", "The moments are sizes, for each element's outermost atoms, however deep those lie. Each is within a sphere whose radius is about 0.4 of its atom's shortest bond, so a change in that bond at the face changes the value by that alone.", "The cut breaks 8.1 Zr–F (2.12 Å) and 4.1 Cu–F (1.90 Å) bonds per nm², for the two new faces together.", "The slab's atoms weren't shaken in DFT, so any distortion that orders the orbitals at the face may have been missed. In our tests with a U on six faces whose ions have a choice of orbitals, shaking lowered two surface energies, by 12 and 23%.", "The slab is bare and stoichiometric. A learned potential (PET-OMat) chose its cut and starting positions, from which r²SCAN relaxed it, with its middle held. A reconstruction may have been missed.", "The remaining notes are on the crystal's structure and ground state.", "r²SCAN can choose the wrong magnetic order, or give one to a crystal that really has none."], "caution": "Some of these results are doubtful; see the notes after them.", "structure": {"cell": {"a": 5.18, "b": 5.412, "c": 9.886}, "sites": [["Cu", "4i", 0, 0, 0.268], ["Zr", "2b", 0.5, 0, 0], ["F", "8k", 0.1699, 0.1974, 0.6022], ["F", "8k", 0.2202, 0.1417, 0.8642]], "relaxed_in": "r²SCAN", "starting_structure": "a calculated one from the Alexandria database", "slab": {"atoms": 132, "thickness_A": 16.9, "surface_cell": {"a": 5.18, "b": 19.01, "gamma": 90.0}}}, "values": {"surface_energy_J_per_m2": 0.47, "ionisation_energy_eV": 8.74, "electron_affinity_eV": 6.65, "ionisation_energy_hse06_eV": 10.75, "electron_affinity_hse06_eV": 5.32, "gap_at_face_eV": 1.78, "filled_surface_states_above_valence_top_eV": 0.19, "empty_surface_states_below_conduction_bottom_eV": 0.12, "tensile_surface_stress_averaged_over_directions_N_per_m": 0.3, "outer_atoms_move_out_from_slab_middle_A": {"F": -0.42}, "moment_within_spheres_of_topmost_atoms_μB": {"Cu": 0.76}, "their_moment_within_spheres_in_the_crystal_μB": {"Cu": 0.77}}, "ground_state": {"method": "r²SCAN", "program": "dft", "energy_above_hull_meV_per_atom": 38, "magnetic_order": "antiferromagnetic"}, "notes_on_the_results": {"notes": ["Relaxing forms new Cu–F bonds of 1.89 Å in place of severed ones.", "It moves F atoms by up to 1.5 Å, so the values are of a face that has rearranged, and may no longer end as it was cut.", "The gap at the face isn't converged with thickness: a thinner slab's is at most 1.40 eV.", "The remaining notes are on the crystal's structure and ground state.", "Without a U, the gap in r²SCAN of a compound with moments on an open d shell can be several times too narrow."]}, "run_times": {"this_property": ["The learned potential PET-OMat, first guess at the structure, which DFT may not use (22 atoms): 9 s on 4 vCPUs (AMD EPYC).", "The learned potential PET-OMat, screening and relaxations of candidate slabs, 4 runs: from 2.1 min (at most 96 atoms, 1 face) to 5.8 min (at most 96 atoms, 11 faces) on 16 vCPUs, summing to 14 min.", "r²SCAN relaxation in a fixed cell, 10 runs (spin-polarised, cell with vacuum): from 44 s (44 atoms, 12 k-points, 6 steps) to 4.5 min (132 atoms, 4 k-points, 9 steps) on 16 vCPUs (AMD EPYC), summing to 21 min.", "r²SCAN single point, 15 runs (spin-polarised, cell with vacuum): from 15 s (44 atoms, 9 k-points) to 3.0 min (132 atoms, 8 k-points) on 16 vCPUs (AMD EPYC), summing to 14 min.", "r²SCAN single point, 3 runs (22 atoms, spin-polarised): from 34 s to 43 s (both of those: 48 k-points) on 4 vCPUs (AMD EPYC), summing to 1.9 min.", "r²SCAN single point with band energies, 5 runs (spin-polarised, cell with vacuum): from 99 s (66 atoms, 16 k-points, bands at 28 k-points) to 5.1 min (132 atoms, 8 k-points, bands at 13 k-points) on 16 vCPUs (AMD EPYC), summing to 18 min.", "r²SCAN single point with band energies (22 atoms, 32 k-points, bands at 1 k-point, spin-polarised): 28 s on 4 vCPUs (AMD EPYC).", "HSE06 single point with band energies (22 atoms, 32 k-points, bands at 1 k-point, spin-polarised): 56 s on 16 vCPUs (AMD EPYC).", "HSE06 single point, 5 runs (spin-polarised, cell with vacuum): from 2.5 min (44 atoms, 9 k-points) to 6.5 min (88 atoms, 3 k-points) on 16 vCPUs (AMD EPYC), summing to 23 min.", "Together these used 24 vCPU-hours.", "These runs were for 5 cuts of its faces together."]}}